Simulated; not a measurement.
{"formula": "BaZn2V2O8", "space_group": "R-3", "property": "refractive index and optical absorption", "method": {"name": "r²SCAN by independent particles, moved to HSE06's gap, without excitons, local fields, phonons or spin–orbit coupling", "program": "dft", "known_error": "In our tests on 54 crystals with direct gaps over 1.2 eV, it missed the refractive index measured below the gap by 3% on average, while Abbe numbers were about a quarter too high, and absorption near the edge was often only half the measured."}, "notes": ["The onsets share the error of HSE06's gap. In our tests on 35 oxides of early transition metals to which it gave over 4 eV, HSE06's gap was always wider than the measured one, mostly an edge of absorption, by 1.0 eV on average.", "Coordinates of k are in the reciprocal axes of the conventional cell.", "The remaining notes are on the crystal's structure and ground state.", "In our tests on thirteen oxides of pentavalent V, the gap in r²SCAN was from 13% narrower than the measured one to 30% wider, and more often wider."], "structure": {"cell": {"a": 5.072, "c": 22.479}, "sites": [["Ba", "3a", 0, 0, 0], ["Zn", "6c", 0, 0, 0.1724], ["V", "6c", 0, 0, 0.4236], ["O", "6c", 0, 0, 0.3498], ["O", "18f", 0.0006, 0.3482, 0.7799]], "relaxed_in": "r²SCAN", "starting_structure": "a calculated one from the Open Quantum Materials Database"}, "values": {"refractive_index_at_long_wavelengths": 2.04, "electronic_permittivity": 4.16, "refractive_index_at_589_nm": 2.09, "refractive_index_at_589_nm_by_polarisation": {"across c": 2.08, "along c": 2.11}, "birefringence_at_long_wavelengths": 0.024, "birefringence_at_589_nm": 0.023, "abbe_number": 28, "onset_of_direct_absorption_at_1_per_μm_eV": 4.75, "onset_above_band_gap_eV": 0.05, "onset_of_direct_absorption_at_10_per_μm_eV": 4.79, "direct_absorption_at_589_nm_per_μm": 0, "efficiency_of_an_ideal_solar_cell_0.5_μm_thick_by_direct_absorption_percent": 0.0}, "ground_state": {"method": "r²SCAN", "program": "dft", "energy_above_hull_meV_per_atom": 0, "magnetic_order": "none"}, "notes_on_the_results": {"notes": ["Every transition is moved up by 1.30 eV, which makes the least direct gap 4.75 eV, as in HSE06. The band gap in HSE06 is 4.70 eV, and without phonons nothing is absorbed between the two.", "The transition across r²SCAN's least direct gap, at a point near k = (0.6, −0.27, 0.64), is weak: its Kane energy 2|p|²/m is 0.36 eV, as a mean over polarisations (0.54 across c and 0.00 along c). The first transition at that point whose mean Kane energy is 1 eV or more lies 1.67 eV higher. But absorption is strong just above that gap, so the transition across the least direct gap doesn't describe the edge.", "Some polarisation reaches 1 per μm at 4.75 eV, and at 4.96 eV all of them do, a spread of 0.21 eV. By axis, it is first reached at 4.75 eV across c and 4.96 eV along c.", "Up to 12 eV, the mean ε₂, smoothed by 0.1 eV, has 5 peaks, of which the lowest in energy and the most prominent are 4.4 at 5.6 eV, 5.4 at 6.6 eV, 6.8 at 7.9 eV and 4.9 at 9.0 eV."]}, "run_times": {"this_property": ["HSE06 single point with band energies (13 atoms, 32 k-points, bands at 3 k-points): 16 s on 16 vCPUs (AMD EPYC).", "r²SCAN single point with independent-particle optics (13 atoms, 108 k-points, 107 bands, k·p interpolation between the k-points): 40 s on 4 vCPUs (AMD EPYC).", "r²SCAN single point with independent-particle optics (13 atoms, 108 k-points, 1 k-point for the optics, 36 empty bands): 20 s on 4 vCPUs (AMD EPYC).", "Together these used 8.3 vCPU-minutes."]}}